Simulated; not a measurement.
{"formula": "Cs2KIrCl6", "space_group": "Fm-3m", "property": "spin–orbit splittings at the band edges", "method": {"name": "r²SCAN with spin–orbit coupling", "program": "dft", "known_error": "In our tests on 11 semiconductors with no atom heavier than tellurium, r²SCAN's split-off energies were typically 5% under the measured ones (in Carrier and Wei, arXiv:cond-mat/0403409), while its gaps are usually too narrow, and its spin splittings have had only one test against measurement (Sakano et al., arXiv:1205.3005)."}, "notes": ["The bands, and so the gap, were made self-consistent with spin–orbit coupling, with no atom moved.", "The crystal has an inversion, which with time reversal keeps every level twofold, so no band's spins are split.", "The remaining notes are on the crystal's structure and ground state.", "In our tests on compounds of Rh, Ir, Pd, Pt or Au with oxygen or a halogen, the gap in r²SCAN+rVV10 was typically 30 to 50% narrower than HSE06's, which may itself be too wide.", "With spin–orbit coupling a gap in r²SCAN+rVV10 is usually too narrow, so it needn't be nearer the real one than the gap without."], "structure": {"cell": {"a": 10.533}, "sites": [["Cs", "8c", 0.25, 0.25, 0.25], ["K", "4a", 0, 0, 0], ["Ir", "4b", 0.5, 0.5, 0.5], ["Cl", "24e", 0.2768, 0, 0]], "relaxed_in": "r²SCAN+rVV10", "starting_structure": "a calculated one from the Open Quantum Materials Database"}, "values": {"r²SCAN_gap_without_the_coupling_eV": 2.37, "r²SCAN_gap_with_the_coupling_eV": 2.15, "valence_top_at": "X", "conduction_bottom_at": "X", "valence_spin_splitting_meV": 0, "valence_spin_splitting_coefficient_α_eV_Å": 0, "conduction_spin_splitting_meV": 0, "conduction_spin_splitting_coefficient_α_eV_Å": 0}, "ground_state": {"method": "r²SCAN+rVV10", "program": "dft", "energy_above_hull_meV_per_atom": 0, "magnetic_order": "none"}, "notes_on_the_results": {"notes": ["Without the coupling, the valence edge at X has three levels within 389 meV. With it, the second pair of levels there lies 536 meV lower than the first, and the third 821 meV lower. The closest fit to one threefold level has a split-off energy of 615 meV, with the reverse of the coupling's sign in p orbitals. That doesn't count as a value, since levels so far apart may be unrelated, and fit by chance.", "Without the coupling, the conduction edge isn't a threefold level that lies clear of the other bands, so it gets no split-off energy."]}, "run_times": {"this_property": ["r²SCAN single point, 2 runs (10 atoms): 6 s (3×3×3 k-mesh) and 8 s (5×5×5 k-mesh) on 4 vCPUs (AMD EPYC).", "r²SCAN single point with band energies, 2 runs (10 atoms, 3×3×3 k-mesh): 5 s (bands at 3 k-points) and 8 s (bands at 22 k-points) on 4 vCPUs (AMD EPYC).", "r²SCAN+SOC single point with band energies (10 atoms, 3×3×3 k-mesh, with a search for the band edges over many further k-points): 6 s on 16 vCPUs (AMD EPYC).", "Together these used 3.4 vCPU-minutes."]}}